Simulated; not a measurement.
{"formula": "Y2Pd2Pb", "space_group": "P4/mbm", "property": "optical response and colour of a metal", "method": {"name": "r²SCAN", "program": "dft", "known_error": "In our tests on 21 metals, its reflectance near 633 nm missed the measured one by 4 percentage points in the median, but by 19 to 28 in copper, TiN and AuAl₂, and in an earlier test by 38 in VN."}, "notes": ["The spectrum is that of independent particles, without local fields or spin–orbit coupling. The free electrons' damping isn't calculated, but taken as 0.1 eV. The transitions between bands are smeared by 0.1 eV, and their lifetimes, which would smooth peaks and dips, are left out.", "A reflectance is a flat surface's at normal incidence, and the colour is that of its mirror reflection in daylight. They and ε are means over polarisations. The film is free-standing and has that mean ε, and the sunlight is AM1.5G. The sphere is far smaller than the wavelength, and a value for a range is a mean over photon energy. The dip is the lowest clear local minimum from 390 to 750 nm, and its place is only rough.", "The lowest plasmon is taken as the first energy at which ε₁ rises through zero with an ε₂ under 2, or under 5 if that zero is sharp. The strongest peak of energy loss can lie far higher. Over 8 eV ε₁ often grazes zero, so the plasmon can be many eV wide, and another zero could have counted. Its energy hasn't been tested against measurement."], "structure": {"cell": {"a": 7.81, "c": 3.678}, "sites": [["Y", "4g", 0.1741, 0.6741, 0], ["Pd", "4h", 0.3752, 0.8752, 0.5], ["Pb", "2b", 0, 0, 0.5]], "relaxed_in": "r²SCAN", "starting_structure": "a measured one from the Crystallography Open Database"}, "values": {"unscreened_plasma_energy_of_free_electrons_eV": 4.28, "least_unscreened_plasma_energy_over_polarisations_eV": 3.53, "polarisation_of_plasmon_and_onset": "along c", "lowest_plasmon_eV": 9.61, "interband_onset_eV": null, "reflectance_percent": {"450 nm": 53, "550 nm": 49, "633 nm": 50, "650 nm": 50}, "permittivity_at_633_nm": {"ε1": 1.3, "ε2": 18}, "dip_in_reflectance": {"wavelength_nm": 560, "reflectance_percent": 49}, "interband_ε2": {"0.5 eV": 53, "0.75 eV": 46, "1 eV": 36, "1.25 eV": 20, "1.5 eV": 18, "2 eV": 18, "3 eV": 14, "5 eV": 6.3}, "colour_CIELAB": {"L*": 76, "a*": 1, "b*": -3, "C*": 3}, "sunlight_absorbed_by_an_opaque_piece_percent": 42, "daylight_through_a_10_nm_film_percent": 25, "width_of_hyperbolic_range_eV": 0.0, "absorption_of_a_small_sphere_in_water_um2_per_um3": {"400 to 700 nm": 16, "700 to 1350 nm": 6.3}, "mean_interband_ε2_from_800_to_2500_nm": 33}, "ground_state": {"method": "r²SCAN", "program": "dft", "energy_above_hull_meV_per_atom": 0, "magnetic_order": "none"}, "notes_on_the_results": {"notes": ["The DFT code found the electrons' ground state again for the spectrum, with its own PAW datasets, at the structure that an earlier build had relaxed. The spectrum's ε₁ includes, at each photon energy, the part from the empty bands above those that are summed, and from the atoms' cores where their datasets allow that.", "The free electrons' plasma energy is 4.28 eV (3.5 across c and 5.5 along c). The plasmon is given for light polarised along c, where the crystal conducts best. That polarisation's ε₁ first rises through zero at 2.06 eV, but with an ε₂ of 14 that is too damped to count as a plasmon. The lowest zero that is sharp, or has little loss, is the plasmon at 9.61 eV.", "For light polarised along c, the ε₂ of the transitions between bands is already over 1 at 0.3 eV, the lowest energy that is looked at, so no onset is given. A clear window, in which it stays under 1 just above the plasmon, is looked for only where the plasmon lies under 5 eV.", "At 633 nm, by axis, ε is 2.1 + 20i across c and −0.26 + 14i along c. Depending on the polarisation, it reflects 52% across c and 48% along c, a contrast of 3 points by the unrounded values.", "The absorption of a small sphere of it in water has no strong, clear peak between 0.5 and 5 eV, but rises to 79 μm² per μm³ by 5 eV. The sphere's plasmon needs ε₁ near −3.5 and a small ε₂.", "From 1.36 eV to 2.05 eV, ε₁ is negative for one polarisation and positive for another, and that is the widest of several such stretches. But to count as hyperbolic it has to be larger in size than ε₂ in both, and no such range is 0.05 eV wide. Within that stretch it comes nearest at 1.56 eV, where ε is 2.2 + 23i across c and −5.9 + 11i along c.", "ε₁ only grazes zero at the plasmon of 9.61 eV, so a small change in ε₁ would remove that crossing. At energies just above the plasmon it stays under 0.03, and it turns negative again at 9.69 eV. Its widest positive stretch after that is from 12.69 eV to the spectrum's end, at 24.00 eV."]}, "run_times": {"this_property": ["r²SCAN single point with independent-particle optics (10 atoms, 256 k-points, 107 empty bands, k·p interpolation between the k-points): 32 s on 16 vCPUs (Intel Xeon)."]}}